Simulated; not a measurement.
{"formula": "LaTi3O7", "space_group": "P2_1/m", "property": "orbital make-up of the electronic states", "method": {"name": "r²SCAN+U (U = 1.4 eV on Ti), with Löwdin's projections of the states", "program": "our DFT code", "known_error": "In our tests on eleven compounds of Cr to Ni, VASP's U, which acts on other orbitals than our DFT code's, gave the d states 1 to 9 points more of the valence edge, in one made the lowest empty state another band's, and moved the d states' centre up by up to 0.4 eV and the anion's p down by up to 0.6 in the five where those were compared, while another choice of orbitals often changes a share by 10 to 60% of itself."}, "notes": ["Our DFT code projects the states on free atoms' orbitals, made orthogonal by Löwdin's method, and our own script averages over energy, so counts and shares are approximate.", "A shell's centre is the mean energy of the middle 80% of its filled states, over all its element's atoms, and its marks are the means around their 10% and 90% points. Its count includes its share of the bonds, so a formally empty shell has one too.", "What a shell has below the lowest energy that is counted, as in the 2s bands of N, O and F, is left out, so its count can be short.", "Energies are from the valence-band top, and states are counted down to −12 eV. A shell may have gaps between its marks, so its centre is a mean and needn't be a level. Weight in a distant band can pull a mark far out, and the centre too.", "The U lowers the filled states of the shell that it acts on and raises the empty ones, so these figures depend on its size.", "The shares of the highest filled and the lowest empty state are means over any states that are degenerate with them. Those within 0.3 eV can differ, since a flatter band nearby can outweigh that state.", "The rest of the states lies in shells that aren't named, such as most elements' outer s, or in no orbital, as between the atoms. Most metals' empty p shells aren't projected on, so their neighbours' counts and shares take in part of that weight.", "The d shell of La is wide enough to take in part of the neighbours' states, so its weight in the filled states can be too high.", "The f shell of La is empty in the free atom, so its count is mixed in from other states, and its weight in the filled states depends much on the projection.", "r²SCAN puts the empty f levels of La too low, so their share of the lowest empty states can be too high.", "The remaining notes are on the crystal's structure and ground state.", "r²SCAN+U can choose the wrong magnetic order, or give one to a crystal that really has none.", "A U can give moments to a compound with one d electron that really has none, as it does the metal SrVO₃, and VO₂, whose ions really pair."], "structure": {"cell": {"a": 6.495, "b": 3.899, "c": 10.5, "beta": 96.39}, "sites": [["La", "2e", 0.0019, 0.25, 0.1613], ["Ti", "2e", 0.253, 0.25, 0.6526], ["Ti", "2e", 0.5432, 0.25, 0.8961], ["Ti", "2e", 0.6948, 0.25, 0.5529], ["O", "2e", 0.2405, 0.25, 0.8364], ["O", "2e", 0.3627, 0.25, 0.4834], ["O", "2e", 0.4663, 0.25, 0.0778], ["O", "2e", 0.5539, 0.25, 0.7165], ["O", "2e", 0.7708, 0.25, 0.3644], ["O", "2e", 0.8403, 0.25, 0.9369], ["O", "2e", 0.9485, 0.25, 0.6527]], "relaxed_in": "r²SCAN+U (U = 1.4 eV on Ti)", "starting_structure": "a guess, made by putting other elements into another crystal's structure, and relaxing or resizing it with learned potentials"}, "values": {"filled_shells": {"La 5d": {"electrons_per_atom": 1.0, "centre_eV": -5.17, "lower_mark_eV": -6.5, "upper_mark_eV": -3.7}, "La 4f": {"electrons_per_atom": 0.2, "centre_eV": -4.15, "lower_mark_eV": -5.8, "upper_mark_eV": -3.1}, "Ti 3d": {"electrons_per_atom": 2.0, "centre_eV": -5.22, "lower_mark_eV": -6.9, "upper_mark_eV": -0.8}, "O 2p": {"electrons_per_atom": 4.9, "centre_eV": -4.91, "lower_mark_eV": -6.7, "upper_mark_eV": -3.3}}, "shares_within_0.3_eV_of_the_valence_band_top_percent": {"Ti 3d": 84, "O 2p": 14, "the rest": 1}, "shares_within_0.3_eV_of_the_conduction_band_bottom_percent": {"Ti 3d": 87, "O 2p": 8, "La 4f": 2, "La 5d": 1, "the rest": 2}, "shares_of_the_highest_filled_state_percent": {"Ti 3d": 84, "O 2p": 14, "the rest": 2}, "shares_of_the_lowest_empty_state_percent": {"Ti 3d": 87, "O 2p": 7, "La 4f": 3, "La 5d": 3, "the rest": 1}}, "ground_state": {"method": "r²SCAN+U", "program": "our DFT code", "energy_above_hull_meV_per_atom": 12, "magnetic_order": "antiferromagnetic"}, "run_times": {"this_property": ["Our DFT code, r²SCAN+U single point with density of states (44 atoms, 60 k-points, 378-point k-mesh for the density of states, spin-polarised): 7.0 min on 16 vCPUs (Intel Xeon)."]}}